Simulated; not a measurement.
{"formula": "Bi4O4Se3", "space_group": "Amm2", "property": "surface energy and band edges", "of": {"face": "(1 0 0)", "terminations": ["Se, with BiO at 1.22 Å beneath it as cut", "BiO, with BiOSe at 1.98 Å beneath it as cut"]}, "method": {"name": "r²SCAN on a slab", "program": "dft"}, "notes": ["The cut breaks 7.7 Bi–O (2.36 to 2.46 Å), 7.7 Bi–Se (3.10 Å) and 3.8 Se–Se (3.06 Å) bonds per nm², for the two new faces together.", "The slab's two sides differ, so its energy and stress are their means, and any pair of numbers is in the order of the terminations.", "The slab is bare and stoichiometric. A learned potential (PET-OMat) chose its cut.", "The values leave out spin–orbit coupling.", "The remaining notes are on the crystal's structure and ground state.", "The ground state's two gaps alone don't show whether spin–orbit coupling has inverted the bands.", "Without spin–orbit coupling, the gap in r²SCAN of a compound of Pb, Bi or Po can be far wider than the real one, as it is in PbTe and Bi₂Te₃.", "With spin–orbit coupling a gap in r²SCAN is usually too narrow, unless the bands are inverted, so it needn't be nearer the real one than the gap without."], "caution": "Some of these results are doubtful; see the notes after them.", "values": {"mean_surface_energy_J_per_m2": null, "ionisation_energy_eV": null, "electron_affinity_eV": null}, "structure": {"cell": {"a": 8.379, "b": 3.923, "c": 13.282}, "sites": [["Bi", "2a", 0, 0, 0], ["Bi", "2b", 0.5, 0, 0.0165], ["Bi", "4c", 0.2324, 0, 0.6879], ["O", "2a", 0, 0, 0.5824], ["O", "2b", 0.5, 0, 0.612], ["O", "4c", 0.2402, 0, 0.0848], ["Se", "2a", 0, 0, 0.2969], ["Se", "4c", 0.3542, 0, 0.3516]], "relaxed_in": "r²SCAN", "starting_structure": "a calculated one, made by putting other elements into a structure from the Materials Project or the Crystallography Open Database and relaxing it with the learned potential PET-OMat", "slab": {"atoms": 33, "thickness_A": 25.1, "surface_cell": {"a": 3.92, "b": 6.92, "gamma": 73.5}}}, "ground_state": {"method": "r²SCAN", "program": "dft", "energy_above_hull_meV_per_atom": 49, "magnetic_order": "none"}, "notes_on_the_results": {"notes": ["As cut, the slab has an electric field inside, from a polar cut or from charge that passes between its sides, and it wasn't relaxed. Another termination of this face needn't have one. Such a field tilts a slab's levels, and makes its energy depend on its thickness. So its figures are unreliable, and none is given as a value."], "on_the_method": {"known_error": "None applies, since it gives no value."}}, "run_times": {"this_property": ["The learned potential PET-OMat, first guess at the structure, which DFT may not use (11 atoms): 10 s on 4 vCPUs (AMD EPYC).", "The learned potential PET-OMat, screening and relaxations of candidate slabs, 5 runs (at most 128 atoms): from 65 s (1 face) to 5.3 min (13 faces) on 16 vCPUs (AMD EPYC), summing to 10 min.", "r²SCAN single point, 34 runs: from 13 s (22 atoms, 120 k-points) to 5.8 min (110 atoms, 28 k-points, cell with vacuum) on 16 vCPUs (AMD EPYC), summing to 50 min.", "r²SCAN single point, 7 runs: from 35 s (11 atoms, 320 k-points) to 72 s (11 atoms, 208 k-points) on 4 vCPUs, summing to 5.5 min.", "r²SCAN relaxation in a fixed cell, 7 runs (cell with vacuum): from 39 s (22 atoms, 18 k-points, 8 steps) to 8.4 min (110 atoms, 6 k-points, 13 steps) on 16 vCPUs (AMD EPYC), summing to 17 min.", "r²SCAN single point with band energies, 3 runs (cell with vacuum): from 62 s (33 atoms, 24 k-points, bands at 24 k-points) to 6.3 min (110 atoms, 12 k-points, bands at 17 k-points) on 16 vCPUs (AMD EPYC), summing to 8.5 min.", "r²SCAN single point with band energies, 2 runs (11 atoms, bands at 1 k-point): 23 s (96 k-points) and 25 s (80 k-points) on 4 vCPUs (AMD EPYC).", "HSE06 single point with band energies (11 atoms, 80 k-points, bands at 5 k-points): 1.8 min on 16 vCPUs (AMD EPYC).", "HSE06 single point, 2 runs (22 atoms, 10 k-points, cell with vacuum): 10 to 12 min each on 16 vCPUs (AMD EPYC).", "Together these used 30 vCPU-hours.", "These runs were for 11 cuts of its faces together."]}}